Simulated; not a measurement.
{"formula": "CrV3O8", "space_group": "Cm", "property": "refractive index and optical absorption", "method": {"name": "r²SCAN+U by independent particles, moved to HSE06's gap, without excitons, local fields, phonons or spin–orbit coupling", "program": "dft", "known_error": "We have no test on magnets, and in our tests on 54 other crystals with direct gaps over 1.2 eV, it missed the refractive index measured below the gap by 3% on average."}, "notes": ["Those differ slightly, which adds to the error of any difference between the runs, and can by itself fail a check.", "HSE06 can hold up moments and open a false gap in a compound that is really a metal, as many with one d electron or a mixed valence are.", "The onsets share the error of HSE06's gap. In our tests on 44 magnetic insulators of 3d metals, HSE06 missed the measured gap, mostly an edge of absorption, by 0.7 eV on average, and was usually too wide.", "Coordinates of k are in the reciprocal axes of the conventional cell.", "The remaining notes are on the crystal's structure and ground state.", "In our tests on oxides, the gap in r²SCAN with a U missed measured ones by 0.5 eV on average, and was about as often too wide as too narrow.", "r²SCAN+U can choose the wrong magnetic order, or give one to a crystal that really has none."], "caution": "Some of these results are doubtful; see the notes after them.", "values": {"refractive_index_at_long_wavelengths": 3.3, "electronic_permittivity": 10.9, "refractive_index_at_589_nm": 2.47, "refractive_index_at_589_nm_by_polarisation": {"along b": 2.06, "perpendicular to the bc plane": 2.56, "along c": 2.78}, "birefringence_at_long_wavelengths": 1.03, "birefringence_at_589_nm": 0.722, "abbe_number": null, "onset_of_direct_absorption_at_1_per_μm_eV": 0.74, "onset_above_band_gap_eV": 0.04, "onset_of_direct_absorption_at_10_per_μm_eV": 0.75, "direct_absorption_at_589_nm_per_μm": 11, "efficiency_of_an_ideal_solar_cell_0.5_μm_thick_by_direct_absorption_percent": 22.6}, "structure": {"cell": {"a": 11.92, "b": 3.757, "c": 6.352, "beta": 106.76}, "sites": [["Cr", "2a", 0, 0, 0], ["V", "2a", 0.1068, 0, 0.5846], ["V", "2a", 0.3041, 0, 0.0112], ["V", "2a", 0.4109, 0, 0.5981], ["O", "2a", 0.0682, 0, 0.3146], ["O", "2a", 0.157, 0, 0.9638], ["O", "2a", 0.2633, 0, 0.6785], ["O", "2a", 0.3503, 0, 0.3265], ["O", "2a", 0.4652, 0, 0.9557], ["O", "2a", 0.5754, 0, 0.62], ["O", "2a", 0.841, 0, 0.0206], ["O", "2a", 0.9512, 0, 0.6654]], "relaxed_in": "r²SCAN+U (U = 1 eV on Cr and 1 eV on V)", "starting_structure": "a calculated one from the Alexandria database"}, "ground_state": {"method": "r²SCAN+U", "program": "dft", "energy_above_hull_meV_per_atom": 28, "magnetic_order": "ferromagnetic"}, "notes_on_the_results": {"notes": ["Every transition is moved up by 0.52 eV, which makes the least direct gap 0.74 eV, as in HSE06. The band gap in HSE06 is 0.70 eV, and without phonons nothing is absorbed between the two.", "The transition across r²SCAN+U's least direct gap, at a point near k = (0.74, 0.37, −0.48), is weak: its Kane energy 2|p|²/m is 0.10 eV, as a mean over polarisations. No transition at that point up to 3.0 eV higher has a mean Kane energy of 1 eV. But absorption is strong just above that gap, so the transition across the least direct gap doesn't describe the edge.", "Some polarisation reaches 1 per μm at 0.74 eV, and at 0.87 eV all of them do, a spread of 0.12 eV. The first polarisation lies along b and the last at 24° from a, 90° apart.", "Up to 8 eV, the mean ε₂, smoothed, has peaks of 15 at 0.8 eV, 3.2 at 1.9 eV, 3.2 at 2.5 eV and 6.6 at 5.8 eV.", "Light of 589 nm lies above the direct gap, so the index there is the real part of a complex one, which we haven't tested and which can change fast with the wavelength. The mean index doesn't rise from 656 nm to 486, where it is 2.66 and 2.48, so it has no Abbe number.", "Sunlight (AM1.5G) offers 60.6 mA/cm² above the band gap of 0.70 eV, of which a film 500 nm thick on a mirror, with no reflection at its front, absorbs 57.6. With only the radiative loss of a perfect absorber with that gap, a film's efficiency would be 22.6%. That is as uncertain as the absorption near the edge.", "The shift exceeds the gap that it corrects, so the strength of the absorption near the edge is uncertain. Where that absorption is strong, the index is uncertain too, even at long wavelengths. In a magnet one shift for all transitions is crude, and those within an ion's own shell, which colour many such crystals, are missing.", "The remaining notes are on the crystal's structure and ground state.", "Learned potentials relaxed some other structures of this formula and put them higher, and DFT didn't calculate them, so one may still be lower."]}, "run_times": {"this_property": ["HSE06 single point with band energies, 2 runs (12 atoms, 72 k-points, spin-polarised): 65 s (bands at 6 k-points) and 66 s (bands at 7 k-points) on 16 vCPUs (AMD EPYC).", "PBEsol+U single point, 6 runs (12 atoms, 30 k-points, spin-polarised): 11 to 18 s each on 4 vCPUs (AMD EPYC), summing to 86 s.", "PBEsol+U search for the lowest filling of the orbitals (12 atoms, 30 k-points, spin-polarised, light settings): 51 s on 4 vCPUs (AMD EPYC).", "HSE06 single point with band energies (12 atoms, 72 k-points, bands at 6 k-points, spin-polarised): 4.0 min on 16 vCPUs (AMD EPYC).", "r²SCAN+U single point with independent-particle optics, 2 runs (12 atoms, 288 k-points, spin-polarised): 54 s (1 k-point for the optics, 35 empty bands) and 5.9 min (53 empty bands) on 16 vCPUs (AMD EPYC).", "Together these used 3.6 vCPU-hours."]}}